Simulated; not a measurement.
{"series": "CH2CCHCCH* + O* → CHCCHCCH* + OH*, on the clean faces of conductors", "what_changes": "the face", "about": "These values are gathered from the members' own records, and the series may have further members that aren't given here. A pair of members is compared in the methods that have both. The methods disagree on it if two put it in opposite orders, each by more than any stated margin, and it's otherwise too close to tell if one is within that margin. Signs are counted likewise. A percentage is null where the mean size is within the margin. Agreement between methods doesn't show that they're right.", "quantities": [{"quantity": "the reaction's energy, in eV", "methods_and_checks": ["Plane-wave PAW DFT. rev-vdW-DF2 made the structures and vibrations, from starts that learned potentials proposed, and r²SCAN+rVV10, optB88-vdW and RPBE are single points on those structures. optB88-vdW is close kin to rev-vdW-DF2, so their agreement shows little, and RPBE has no dispersion, so it binds large fragments too weakly. A star marks what is adsorbed. Each fragment is alone in its cell on a clean face, where a film that grows is crowded and rough. Energies are electronic, with no zero-point energy unless they say so. Against 9 binding energies of H, O and small molecules on Ru, Rh and Ir, derived from measurements, the mean absolute error was 0.33 eV (29% of the mean size) in rev-vdW-DF2, 0.49 (43%) in r²SCAN+rVV10, 0.33 (29%) in optB88-vdW and 0.29 (25%) in RPBE. In rev-vdW-DF2, all of them were too strong. RPBE's error is mostly that of NH₃ and two alkanes, which it binds too weakly or not at all. In rev-vdW-DF2, 7 differences between them of over 0.2 eV (0.61 on average) were 25% off, and 100% had the right sign. So rev-vdW-DF2 missed our pass mark (0.2 eV and 25%, with differences under 50% off and 85% right in sign). Trends between faces are barely tested. No measured case had a halogen, a precursor or a large ligand, or was on Mo or a compound."], "members": [{"member": "Mo(110)", "rev-vdW-DF2": 0.43, "r²SCAN+rVV10": 0.42, "optB88-vdW": 0.46, "RPBE": 0.44}, {"member": "Mo(321)", "rev-vdW-DF2": 0.31, "r²SCAN+rVV10": 0.27, "optB88-vdW": 0.38, "RPBE": 0.33}], "agreement": {"margin": 0.05, "all methods but RPBE": {"on_each_member's_sign": {"agree": 2, "disagree": 0}, "on_each_pair's_order": {"agree": 1, "disagree": 0}}, "all methods": {"on_each_member's_sign": {"agree": 2, "disagree": 0}, "on_each_pair's_order": {"agree": 1, "disagree": 0}}, "r²SCAN+rVV10 against rev-vdW-DF2": {"on_each_member's_sign": {"agree": 2, "disagree": 0}, "on_each_pair's_order": {"agree": 1, "disagree": 0}, "mean_difference": -0.025, "mean_absolute_difference_as_percent_of_the_mean_size": 6.8, "mean_absolute_difference_in_changes_between_members_as_percent_of_their_mean_size": 25.0}, "optB88-vdW against rev-vdW-DF2": {"on_each_member's_sign": {"agree": 2, "disagree": 0}, "on_each_pair's_order": {"agree": 1, "disagree": 0}, "mean_difference": 0.05, "mean_absolute_difference_as_percent_of_the_mean_size": 13.5, "mean_absolute_difference_in_changes_between_members_as_percent_of_their_mean_size": 33.3}, "RPBE against rev-vdW-DF2": {"on_each_member's_sign": {"agree": 2, "disagree": 0}, "on_each_pair's_order": {"agree": 1, "disagree": 0}, "mean_difference": 0.015, "mean_absolute_difference_as_percent_of_the_mean_size": 4.1, "mean_absolute_difference_in_changes_between_members_as_percent_of_their_mean_size": 8.3}}}, {"quantity": "the barrier, as the rise from the reactants to the highest of them, the top and the products, in eV", "methods_and_checks": ["Plane-wave PAW DFT. rev-vdW-DF2 made the structures and vibrations, from starts that learned potentials proposed, and r²SCAN+rVV10, optB88-vdW and RPBE are single points on those structures. optB88-vdW is close kin to rev-vdW-DF2, so their agreement shows little, and RPBE has no dispersion, so it binds large fragments too weakly. A star marks what is adsorbed. Each fragment is alone in its cell on a clean face, where a film that grows is crowded and rough. Energies are electronic, with no zero-point energy unless they say so. Against 15 barriers of small molecules on Ru, Rh, Ir and NiAl, derived from measurements (three are those of functionals that match molecular beams, one of them RPBE), the mean absolute error was 0.41 eV (46% of the mean size) in rev-vdW-DF2, 0.50 (55%) in r²SCAN+rVV10, 0.35 (39%) in optB88-vdW and 0.16 (18%) in RPBE. On average rev-vdW-DF2 put the 7 from the gas 0.56 eV (77%) too low, the 5 splittings on the surface 0.29 eV (31%) too low and the 3 recombinations 0.28 eV (22%) too high. In rev-vdW-DF2, 29 differences between them of over 0.2 eV (0.87 on average) were 58% off, and 86% had the right sign. So rev-vdW-DF2 missed our pass mark (0.2 eV and 25%, with differences under 50% off and 85% right in sign). RPBE met it. Trends between faces are barely tested. No measured case had a halogen, a precursor or a large ligand, or was on Mo or a silicide."], "members": [{"member": "Mo(110)", "rev-vdW-DF2": 1.29, "r²SCAN+rVV10": 1.27, "optB88-vdW": 1.39, "RPBE": 1.41}, {"member": "Mo(321)", "rev-vdW-DF2": 1.03, "r²SCAN+rVV10": 1.05, "optB88-vdW": 1.14, "RPBE": 1.13}], "agreement": {"margin": 0.05, "all methods but RPBE": {"on_each_member's_sign": {"agree": 2, "disagree": 0}, "on_each_pair's_order": {"agree": 1, "disagree": 0}}, "all methods": {"on_each_member's_sign": {"agree": 2, "disagree": 0}, "on_each_pair's_order": {"agree": 1, "disagree": 0}}, "r²SCAN+rVV10 against rev-vdW-DF2": {"on_each_member's_sign": {"agree": 2, "disagree": 0}, "on_each_pair's_order": {"agree": 1, "disagree": 0}, "mean_difference": 0.0, "mean_absolute_difference_as_percent_of_the_mean_size": 1.7, "mean_absolute_difference_in_changes_between_members_as_percent_of_their_mean_size": 15.4}, "optB88-vdW against rev-vdW-DF2": {"on_each_member's_sign": {"agree": 2, "disagree": 0}, "on_each_pair's_order": {"agree": 1, "disagree": 0}, "mean_difference": 0.105, "mean_absolute_difference_as_percent_of_the_mean_size": 9.1, "mean_absolute_difference_in_changes_between_members_as_percent_of_their_mean_size": 3.8}, "RPBE against rev-vdW-DF2": {"on_each_member's_sign": {"agree": 2, "disagree": 0}, "on_each_pair's_order": {"agree": 1, "disagree": 0}, "mean_difference": 0.11, "mean_absolute_difference_as_percent_of_the_mean_size": 9.5, "mean_absolute_difference_in_changes_between_members_as_percent_of_their_mean_size": 7.7}}}]}